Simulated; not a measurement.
{"formula": "YHf3Fe8", "space_group": "R3m", "property": "plasma frequency and Fermi velocity", "method": {"name": "r²SCAN", "program": "The DFT code and BoltzTraP2 26.3.1", "known_error": "In our tests on 28 metals, its plasma frequencies missed the measured ones by 13% in the median and were mostly too high, most of all in the magnets Fe and FeSn, at 1.7 and 2.6 times the measured."}, "notes": ["BoltzTraP2 interpolated the bands from 290 irreducible k-points. The sums over the Fermi surface are at 300 K, without spin–orbit coupling. The plasma frequency is Drude's, unscreened. All electrons are taken to have one mean free path λ, which isn't calculated. Correlations that make electrons heavier are left out.", "These are the figures of the magnetic order that is given, and can change much with that order.", "The remaining notes are on the crystal's structure and ground state.", "r²SCAN puts the magnetic metals Cr, Fe and Co too low in energy beside many of their compounds, so one that has been made can seem unstable, most of all where that element is among its competing phases.", "r²SCAN can give a metal moments that are too large, or that the real one lacks, and can choose the wrong order."], "values": {"plasma_frequency_eV": 2.95, "rms_fermi_velocity_1e5_m_per_s": 3.07, "resistivity_times_mean_free_path_1e-16_ohm_m2": 18.7, "lowest_plasma_frequency_eV": 2.87, "highest_plasma_frequency_eV": 2.99, "resistivity_times_mean_free_path_along_best_axis_1e-16_ohm_m2": 18.3, "resistivity_times_mean_free_path_along_worst_axis_1e-16_ohm_m2": 19.7, "spin_polarisation_of_current_percent": 8}, "structure": {"cell": {"a": 5.026, "c": 24.656}, "sites": [["Y", "3a", 0, 0, 0], ["Hf", "3a", 0, 0, 0.126], ["Hf", "3a", 0, 0, 0.4999], ["Hf", "3a", 0, 0, 0.6234], ["Fe", "3a", 0, 0, 0.3123], ["Fe", "3a", 0, 0, 0.8126], ["Fe", "9b", 0.166, 0.834, 0.3976], ["Fe", "9b", 0.1675, 0.8325, 0.8942]], "relaxed_in": "r²SCAN", "starting_structure": "a calculated one from the Alexandria database"}, "ground_state": {"method": "r²SCAN", "program": "dft", "energy_above_hull_meV_per_atom": 32, "magnetic_order": "ferrimagnetic"}, "notes_on_the_results": {"notes": ["The plasma frequency is 2.99 eV in the ab plane and 2.87 along c, with a root mean square of 2.95.", "The resistivity times λ is 18.3 × 10⁻¹⁶ Ω m² in the ab plane and 19.7 along c, with a harmonic mean of 18.7.", "The mean plasma frequency is 2.17 eV for the majority spin and 2.00 eV for the minority spin, which add in squares. In these sums the two spins have 0.29 and 0.24 states per eV and atom, with root-mean-square velocities of 3.07 and 3.07 × 10⁵ m/s. With one relaxation time, the current's spin polarisation is 8%, in favour of the majority spin."]}, "run_times": {"this_property": ["r²SCAN single point with band energies, 5 runs (12 atoms, 500 k-points, spin-polarised): from 28 s (bands at 58 k-points) to 86 s (bands at 320 k-points) on 16 vCPUs (AMD EPYC), summing to 5.3 min.", "BoltzTraP2, band interpolation and Boltzmann transport, 3 runs (12 atoms): from 6 s (15 bands, 58 irreducible k-points) to 7 s (16 bands, 290 irreducible k-points) on 4 vCPUs (AMD EPYC), summing to 19 s.", "Together these used 87 vCPU-minutes."]}}